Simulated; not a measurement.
{"formula": "Cd2Ru2O7", "space_group": "Fd-3m", "property": "altermagnetism and spin splitting", "method": {"name": "r²SCAN", "program": "dft", "known_error": "Its classing of a given order agreed with a second analysis for all 137 antiferromagnets in our tests, so it is as sure as the calculated order and structure."}, "notes": ["The remaining notes are on the crystal's structure and ground state.", "r²SCAN can choose the wrong magnetic order, or give one to a crystal that really has none."], "caution": "The crystal's structure or ground state is in some doubt; see the notes after the results.", "structure": {"origin_choice": 2, "cell": {"a": 10.135}, "sites": [["Cd", "16c", 0, 0, 0], ["Ru", "16d", 0.5, 0.5, 0.5], ["O", "8a", 0.125, 0.125, 0.125], ["O", "48f", 0.4301, 0.125, 0.125]], "relaxed_in": "r²SCAN", "starting_structure": "a calculated one from the Materials Project"}, "values": {"is_altermagnet": false, "largest_spin_moment_within_a_sphere_μB": 1.34, "best_other_order_less_best_altermagnet_meV_per_magnetic_atom": -12}, "ground_state": {"method": "r²SCAN", "program": "dft", "energy_above_hull_meV_per_atom": 0, "magnetic_order": "antiferromagnetic"}, "notes_on_the_results": {"notes": ["In the calculated order, spins are opposed in 2/3 of the Ru–Ru pairs at 3.58 Å. The real crystal's pattern can be another.", "It isn't an altermagnet, since a translation takes one spin's atoms to the other's, which makes the two spins' bands the same at every k-point. Of the orders that were searched, the best altermagnet lies 12 meV per Ru higher. That compares the best order of each sort on the structure and k-points of the search's rougher runs, and so leaves out what each gains by relaxing. The two oppose about the same shares of the near pairs of spins, so a list of orders by those shares may show them as one.", "The remaining notes are on the crystal's structure and ground state.", "In its magnetic order, a distortion shifts atoms by up to 0.06 Å, which is averaged out in the structure that is given.", "Without a U, the gap in r²SCAN of a compound with moments on an open d shell can be several times too narrow.", "The ground state leaves out spin–orbit coupling, which is strong on Ru, and can change or remove the moments, and with them the order and any gap."]}}